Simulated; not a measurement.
{"series": "Ions by the loss of H from MH3(OH), in the gas", "what_changes": "the central atom, M", "about": "These values are gathered from the members' own records, and the series may have further members that aren't given here. A pair of members is compared in the methods that have both. The methods disagree on it if two put it in opposite orders, each by more than any stated margin, and it's otherwise too close to tell if one is within that margin. Signs are counted likewise. A percentage is null where the mean size is within the margin. Agreement between methods doesn't show that they're right.", "quantities": [{"quantity": "the threshold at 0 K of dissociative attachment, with the electron on what is lost, in eV", "methods_and_checks": ["A threshold is the least energy that an electron has to bring for the parts at rest, with no barrier or resonance calculated, and a negative one means that the step gives out energy. Single points in PySCF, in a triple-zeta basis with diffuse functions (quadruple zeta for CCSD(T)), on ωB97X-D3(BJ) structures, with a shared spin–orbit shift and, unless the value is vertical, zero-point energy. A member may never have been made. Each ion has the lowest form that any start reached. Other isomers weren't searched for, and may lie lower. Thresholds of attachment aren't checked against measurements."], "members": [{"member": "e⁻ + SiH3(OH) → SiH2(OH) + H⁻", "ωB97M-V": 3.19, "PBE0-D3(BJ)": 3.14, "r²SCAN-D4": 3.05, "B2GP-PLYP-D3(BJ)": 3.34, "CCSD(T)": 3.22}, {"member": "e⁻ + GeH3(OH) → GeH2(OH) + H⁻", "ωB97M-V": 2.71, "PBE0-D3(BJ)": 2.79, "r²SCAN-D4": 2.7, "B2GP-PLYP-D3(BJ)": 2.95, "CCSD(T)": 2.84}, {"member": "e⁻ + SnH3(OH) → SnH2(OH) + H⁻", "ωB97M-V": 2.37, "PBE0-D3(BJ)": 2.43, "r²SCAN-D4": 2.32, "B2GP-PLYP-D3(BJ)": 2.56, "CCSD(T)": 2.45}], "agreement": {"margin": 0.05, "all methods": {"on_each_member's_sign": {"agree": 3, "disagree": 0}, "on_each_pair's_order": {"agree": 3, "disagree": 0}}, "PBE0-D3(BJ) against ωB97M-V": {"on_each_member's_sign": {"agree": 3, "disagree": 0}, "on_each_pair's_order": {"agree": 3, "disagree": 0}, "mean_difference": 0.03, "mean_absolute_difference_as_percent_of_the_mean_size": 2.3, "mean_absolute_difference_in_changes_between_members_as_percent_of_their_mean_size": 15.9}, "r²SCAN-D4 against ωB97M-V": {"on_each_member's_sign": {"agree": 3, "disagree": 0}, "on_each_pair's_order": {"agree": 3, "disagree": 0}, "mean_difference": -0.0667, "mean_absolute_difference_as_percent_of_the_mean_size": 2.4, "mean_absolute_difference_in_changes_between_members_as_percent_of_their_mean_size": 15.9}, "B2GP-PLYP-D3(BJ) against ωB97M-V": {"on_each_member's_sign": {"agree": 3, "disagree": 0}, "on_each_pair's_order": {"agree": 3, "disagree": 0}, "mean_difference": 0.193, "mean_absolute_difference_as_percent_of_the_mean_size": 7.0, "mean_absolute_difference_in_changes_between_members_as_percent_of_their_mean_size": 11.0}, "CCSD(T) against ωB97M-V": {"on_each_member's_sign": {"agree": 3, "disagree": 0}, "on_each_pair's_order": {"agree": 3, "disagree": 0}, "mean_difference": 0.08, "mean_absolute_difference_as_percent_of_the_mean_size": 2.9, "mean_absolute_difference_in_changes_between_members_as_percent_of_their_mean_size": 12.2}}}, {"quantity": "the threshold at 0 K of dissociative ionisation, in eV", "methods_and_checks": ["A threshold is the least energy that an electron has to bring for the parts at rest, with no barrier or resonance calculated, and a negative one means that the step gives out energy. Single points in PySCF, in a triple-zeta basis with diffuse functions (quadruple zeta for CCSD(T)), on ωB97X-D3(BJ) structures, with a shared spin–orbit shift and, unless the value is vertical, zero-point energy. A member may never have been made. Each ion has the lowest form that any start reached. Other isomers weren't searched for, and may lie lower. The check that follows covers only the members that are marked as within it. On 16 measured thresholds of dissociative ionisation (of halomethanes, three hydrides and three carbonyls), ωB97M-V is off by a mean of 0.25 eV (2.1%), which passes the limit of 3% that was set beforehand, as do its trends."], "members": [{"member": "e⁻ + SiH3(OH) → SiH2(OH)⁺ + H + 2 e⁻", "ωB97M-V": 11.12, "PBE0-D3(BJ)": 11.13, "r²SCAN-D4": 11.2, "B2GP-PLYP-D3(BJ)": 11.08, "CCSD(T)": 11.22}, {"member": "e⁻ + GeH3(OH) → GeH2(OH)⁺ + H + 2 e⁻", "ωB97M-V": 10.95, "PBE0-D3(BJ)": 10.93, "r²SCAN-D4": 11.02, "B2GP-PLYP-D3(BJ)": 10.92, "CCSD(T)": 11.05}, {"member": "e⁻ + SnH3(OH) → SnH2(OH)⁺ + H + 2 e⁻", "ωB97M-V": 10.59, "PBE0-D3(BJ)": 10.51, "r²SCAN-D4": 10.58, "B2GP-PLYP-D3(BJ)": 10.51, "CCSD(T)": 10.64}], "agreement": {"margin": 0.05, "all methods": {"on_each_member's_sign": {"agree": 3, "disagree": 0}, "on_each_pair's_order": {"agree": 3, "disagree": 0}}, "PBE0-D3(BJ) against ωB97M-V": {"on_each_member's_sign": {"agree": 3, "disagree": 0}, "on_each_pair's_order": {"agree": 3, "disagree": 0}, "mean_difference": -0.03, "mean_absolute_difference_as_percent_of_the_mean_size": 0.3, "mean_absolute_difference_in_changes_between_members_as_percent_of_their_mean_size": 17.0}, "r²SCAN-D4 against ωB97M-V": {"on_each_member's_sign": {"agree": 3, "disagree": 0}, "on_each_pair's_order": {"agree": 3, "disagree": 0}, "mean_difference": 0.0467, "mean_absolute_difference_as_percent_of_the_mean_size": 0.5, "mean_absolute_difference_in_changes_between_members_as_percent_of_their_mean_size": 17.0}, "B2GP-PLYP-D3(BJ) against ωB97M-V": {"on_each_member's_sign": {"agree": 3, "disagree": 0}, "on_each_pair's_order": {"agree": 3, "disagree": 0}, "mean_difference": -0.05, "mean_absolute_difference_as_percent_of_the_mean_size": 0.5, "mean_absolute_difference_in_changes_between_members_as_percent_of_their_mean_size": 9.4}, "CCSD(T) against ωB97M-V": {"on_each_member's_sign": {"agree": 3, "disagree": 0}, "on_each_pair's_order": {"agree": 3, "disagree": 0}, "mean_difference": 0.0833, "mean_absolute_difference_as_percent_of_the_mean_size": 0.8, "mean_absolute_difference_in_changes_between_members_as_percent_of_their_mean_size": 9.4}}}, {"quantity": "the threshold at 0 K of dissociative attachment, with the electron on what remains, in eV", "methods_and_checks": ["A threshold is the least energy that an electron has to bring for the parts at rest, with no barrier or resonance calculated, and a negative one means that the step gives out energy. Single points in PySCF, in a triple-zeta basis with diffuse functions (quadruple zeta for CCSD(T)), on ωB97X-D3(BJ) structures, with a shared spin–orbit shift and, unless the value is vertical, zero-point energy. A member may never have been made. Each ion has the lowest form that any start reached. Other isomers weren't searched for, and may lie lower. Thresholds of attachment aren't checked against measurements."], "members": [{"member": "e⁻ + SiH3(OH) → SiH2(OH)⁻ + H", "ωB97M-V": 2.71, "PBE0-D3(BJ)": 2.65, "r²SCAN-D4": 2.73, "B2GP-PLYP-D3(BJ)": 2.81, "CCSD(T)": 2.78}, {"member": "e⁻ + GeH3(OH) → GeH2(OH)⁻ + H", "ωB97M-V": 1.76, "PBE0-D3(BJ)": 1.75, "r²SCAN-D4": 1.77, "B2GP-PLYP-D3(BJ)": 1.84, "CCSD(T)": 1.86}, {"member": "e⁻ + SnH3(OH) → SnH2(OH)⁻ + H", "ωB97M-V": 1.07, "PBE0-D3(BJ)": 1.02, "r²SCAN-D4": 1.01, "B2GP-PLYP-D3(BJ)": 1.03, "CCSD(T)": 1.07}], "agreement": {"margin": 0.05, "all methods": {"on_each_member's_sign": {"agree": 3, "disagree": 0}, "on_each_pair's_order": {"agree": 3, "disagree": 0}}, "PBE0-D3(BJ) against ωB97M-V": {"on_each_member's_sign": {"agree": 3, "disagree": 0}, "on_each_pair's_order": {"agree": 3, "disagree": 0}, "mean_difference": -0.04, "mean_absolute_difference_as_percent_of_the_mean_size": 2.2, "mean_absolute_difference_in_changes_between_members_as_percent_of_their_mean_size": 3.0}, "r²SCAN-D4 against ωB97M-V": {"on_each_member's_sign": {"agree": 3, "disagree": 0}, "on_each_pair's_order": {"agree": 3, "disagree": 0}, "mean_difference": -0.01, "mean_absolute_difference_as_percent_of_the_mean_size": 1.6, "mean_absolute_difference_in_changes_between_members_as_percent_of_their_mean_size": 4.9}, "B2GP-PLYP-D3(BJ) against ωB97M-V": {"on_each_member's_sign": {"agree": 3, "disagree": 0}, "on_each_pair's_order": {"agree": 3, "disagree": 0}, "mean_difference": 0.0467, "mean_absolute_difference_as_percent_of_the_mean_size": 4.0, "mean_absolute_difference_in_changes_between_members_as_percent_of_their_mean_size": 8.5}, "CCSD(T) against ωB97M-V": {"on_each_member's_sign": {"agree": 3, "disagree": 0}, "on_each_pair's_order": {"agree": 3, "disagree": 0}, "mean_difference": 0.0567, "mean_absolute_difference_as_percent_of_the_mean_size": 3.1, "mean_absolute_difference_in_changes_between_members_as_percent_of_their_mean_size": 6.1}}}]}